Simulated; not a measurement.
{"formula": "CaBi6V4O20", "space_group": "P-1", "property": "point defect", "of": {"defect": "Pm on Ca's site"}, "method": {"name": "r²SCAN supercell at one k-point, searched from several starting structures in PBEsol, relaxed in VASP, given its energies by single points in our DFT code, corrected for its size, and set against HSE06's band edges, with the 4f electrons of Pm held in the core, as many as Pm³⁺ has", "program": "VASP 6.6.1 for the supercells' structures, with our DFT code for their energies, our DFT code for the band edges and the permittivity, and pydefect 0.10.1 for the correction", "known_error": "This sort of defect wasn't checked systematically, but donors' levels deeper than 0.1 eV were 0.4 eV from measured ones on average, and anion vacancies' 0.6 eV; any level at which the 4f shell of Pm gains or loses an electron is missing, and so is any charge that needs one; formation energies were 0.5 eV off for Schottky and Frenkel pairs, nearly all in halides, and a like calculation of neutral oxygen vacancies was 0.8 eV off. All those tests but the oxygen vacancies' had VASP's energies for the supercells, and not our DFT code's. The cells weren't relaxed again in our DFT code, which would usually change the energies only slightly. A capture's relaxation and emission peak are more sensitive to that."}, "notes": ["Charges from +1 to −1 were calculated, in a supercell of 93 atoms whose images lie 10.5 Å apart. There, at one mean-value k-point, away from Γ, VASP relaxed eleven defect structures with PBEsol, and then, with r²SCAN, the best at each charge that the defect held. A relaxation stops, often at its first step in the second functional, once it is predicted to gain under 4 meV more in the first or 8 meV in the second, and that gain is counted. One that runs out of steps may have up to 50 meV left. The size correction (after Kumagai and Oba) uses a static permittivity of 23 to 79 by axis.", "Only the nearest neighbours are listed, so longer bonds may be left out. In such a compound of Bi and V, HSE06's gap may be too wide as well as too narrow, and the levels' depths err with it. The edges' error also passes into the formation energies of charged states, and of those with a shallow or localised carrier.", "The remaining notes are on the crystal's structure and ground state.", "With spin–orbit coupling a gap in r²SCAN is usually too narrow, so it needn't be nearer the real one than the gap without."], "caution": "Some of these results are doubtful; see the notes after them.", "values": {"host_band_gap_eV": 3.98, "stable_charges": [1, 0], "further_charges_may_be_stable": true, "transition_levels": [{"charges": "+1/0", "above_valence_band_eV": 3.23, "below_conduction_band_eV": 0.75, "kind": "electron localised at the defect"}], "formation_energy_with_fermi_level_at_valence_band_top_eV": {"+1": -2.48, "0": 0.76}, "formation_energy_with_fermi_level_in_mid_gap_eV": -0.48, "growth_for_these_energies": {"favours_the_defect": "most", "chemical_potentials_from_elements_at_0_K_eV": {"Pm": -6.82, "Ca": -5.46}, "in_equilibrium_with": ["solid Bi₆V₃O₁₆ from the Materials Project", "solid PmVO₄ (structure by analogy)"]}, "unpaired_electrons_outside_4f_shells": {"+1": 0, "0": 1}, "capture_of_a_carrier": {"charge_before": 0, "captures": "hole", "zero_phonon_line_eV": 3.23, "relaxation_energy_eV": 1.0, "mean_phonon_energy_meV": 74, "huang_rhys_factor": 13.5, "classical_barrier_to_nonradiative_capture_eV": 1.24, "emission_peak_if_radiative_eV": 2.23, "emission_width_at_300_K_eV": 0.68}}, "structure": {"cell": {"a": 7.069, "b": 7.882, "c": 9.441, "alpha": 106.35, "beta": 94.35, "gamma": 112.91}, "sites": [["Ca", "1a", 0, 0, 0], ["Bi", "2i", 0.1975, 0.7113, 0.6714], ["Bi", "2i", 0.3491, 0.1334, 0.5214], ["Bi", "2i", 0.4205, 0.7896, 0.0699], ["V", "2i", 0.0553, 0.2704, 0.7635], ["V", "2i", 0.3363, 0.3845, 0.2543], ["O", "2i", 0.0611, 0.8052, 0.4214], ["O", "2i", 0.0961, 0.2243, 0.2652], ["O", "2i", 0.1181, 0.8355, 0.1341], ["O", "2i", 0.1653, 0.5232, 0.8351], ["O", "2i", 0.2462, 0.1882, 0.7595], ["O", "2i", 0.3366, 0.9094, 0.8939], ["O", "2i", 0.3449, 0.2925, 0.0697], ["O", "2i", 0.3565, 0.6188, 0.3082], ["O", "2i", 0.4488, 0.9651, 0.6286], ["O", "2i", 0.4675, 0.6226, 0.6332]], "relaxed_in": "r²SCAN", "starting_structure": "a calculated one from the Materials Cloud three-dimensional crystals database, as copied in the data set Massive Atomic Diversity"}, "ground_state": {"method": "r²SCAN", "program": "our DFT code", "energy_above_hull_meV_per_atom": 0, "magnetic_order": "none"}, "notes_on_the_results": {"notes": ["Aligned by the mean electrostatic potential, HSE06's valence-band top lies 0.47 eV below r²SCAN's, and its conduction-band bottom 0.43 eV above r²SCAN's, whose gap is 3.08 eV with the supercell's settings. These values leave out spin–orbit coupling, which narrows the ground state's gap by 0.16 eV. Unless it is said below, a deep level stays put while those edges move, so its depth changes by that edge's shift.", "The formation energies and levels are from single points in our DFT code with r²SCAN, at the same k-point, on the structures that VASP relaxed: the perfect cell's and the defect's at a charge of +1, and also as the trapped electron distorts it. The elements' energies are our DFT code's too, as the chemical potentials are. The structures, the spins, the orbitals that decide which states count and the relaxation that follows a capture are VASP's. So are r²SCAN's own gap and band edges above, and the energy by which the perfect crystal traps a carrier, which therefore compares only roughly with the energies here. Our DFT code holds the 4f electrons of Pm in the core too, with an f projector that was set by agreement with VASP.", "At the level (+1/0) the electron is localised on a single V (one with 4 O neighbours). Its energy is taken from the orbital that it fills, in the distorted cell with that orbital empty, since r²SCAN would spread it out, and moves with the conduction-band bottom from r²SCAN to HSE06. It isn't known whether the defect can turn negative, since no starting structure put a second electron into the first one's distortion.", "At a charge of +1, it has 8 O at 2.38 to 2.89 Å, where Ca had 6 O at 2.36 to 2.49 Å, and lies 0.3 Å off the site. At a charge of 0 the defect has the localised electron. 76% of its orbital is on one V, with 6% on one O nearby. The V's 4 bonds to O, of 1.72 Å, lengthen by between 0.03 and 0.10 Å.", "At a charge of 0 the defect can capture a hole from the valence-band top, which frees 3.23 eV. The atoms then move, by 3.3 amu^½ Å in mass-weighted distance, and give 1.00 eV to phonons, so the emission peaks at 2.23 eV. Of that relaxation, 0.30 eV is the correction for the cell's size, mostly for the ions' polarisation beyond it. The motion and its forces are only those within the cell. By the forces that set off that motion, the phonons' mean energy is 74 meV, and so the Huang–Rhys factor is 14. That makes the band 0.64 eV wide at half its height in the cold, and 0.68 eV at 300 K. The two states' parabolas cross 1.2 eV up, which is the classical barrier to capture without light. Any error in HSE06's gap passes into these energies. Stiff modes rule the phonons' mean energy, so the Huang–Rhys factor is a lower bound. This isn't the light of a transition within Pm's own d or f shells, which wasn't calculated. The hole is taken from its band's edge, though by this method it first traps itself in this crystal, by 0.31 eV, which would lower the zero-phonon line by as much. In our tests in GaN, this method's emission peaks were 0.15 to 0.9 eV too low.", "The 4f electrons of Pm are held in the core, so any band edge, level or trapping that they would bring is left out. At a charge of −1 the extra electrons spread widely from each of the search's usual starting structures that settled in PBEsol, whose conduction band lies too low. So four distorted starting structures were relaxed again at a k-point where that band lies 0.06 eV higher. None gave a settled structure with those electrons localised in the gap. A DX centre isn't ruled out.", "By this method an electron also traps itself in the perfect crystal, by 0.64 eV, so no more than the rest of its depth binds it to the defect.", "O₂ is taken as no richer than at 1000 K and 1 bar, and all else is at 0 K. With the Fermi level less than 2.48 eV above the valence-band top its energy is below zero, so it would form until it had pushed the Fermi level back.", "The remaining notes are on the crystal's structure and ground state.", "The ground state's band edges weren't searched for again with spin–orbit coupling, so its gap with that may be too wide.", "Without spin–orbit coupling, a wide gap in r²SCAN of an oxide of Bi is typically within about 10% of the measured edge of absorption."]}, "run_times": {"this_property": ["Our DFT code, r²SCAN single point (31 atoms, 24 k-points): 11 s on 16 vCPUs (AMD EPYC).", "Our DFT code, HSE06 single point with band energies (31 atoms, 18 k-points, bands at 4 k-points): 3.7 min on 16 vCPUs (AMD EPYC).", "Our DFT code, r²SCAN single point with band energies (31 atoms, 48 k-points, bands at 4 k-points): 14 s on 16 vCPUs (AMD EPYC).", "Our DFT code, r²SCAN DFPT Γ-point phonons, permittivity and Born charges with their ground state (31 atoms, 24 k-points, further k-points of its own for the field's response): 2.0 min on 16 vCPUs (AMD EPYC).", "Our DFT code, r²SCAN DFPT Γ-point phonons with their ground state (31 atoms, 100 k-points): 6.3 min on 16 vCPUs (AMD EPYC).", "pydefect, finite-size charge corrections, 21 runs: 2 to 5 s each on 4 vCPUs, summing to 61 s.", "Our DFT code, r²SCAN single point, 2 runs (93 atoms, 1 k-point, charged cell): 34 to 37 s each on 16 vCPUs (Intel Xeon).", "Our DFT code, r²SCAN single point (93 atoms, 1 k-point): 2.6 min on 4 vCPUs (Intel Xeon).", "Our DFT code, r²SCAN single point with band energies (31 atoms, 48 k-points, bands at 13 k-points): 54 s on 4 vCPUs (Intel Xeon).", "Its runs, timed or not, include those on the perfect crystal, and any on an element, but not those behind its hull of competing phases."]}}